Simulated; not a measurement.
{"formula": "Cs3Sb2Br9", "space_group": "P-3m1", "property": "orbital make-up of the electronic states", "method": {"name": "r²SCAN+rVV10, with Löwdin's projections of the states", "program": "our DFT code", "known_error": "In our tests on 61 crystals, our DFT code and VASP agreed within 0.05 eV on a centre and 1 point on a share nine times in ten, but another choice of orbitals often changes a share by 10 to 60% of itself, and typically moves a centre by 0.1 eV, or by 0.3 for an early metal's d and 0.7 for a metal's p."}, "notes": ["Our DFT code projects the states on free atoms' orbitals, made orthogonal by Löwdin's method, and our own script averages over energy, so counts and shares are approximate.", "A shell's centre is the mean energy of the middle 80% of its filled states, over all its element's atoms, and its marks are the means around their 10% and 90% points. Its count includes its share of the bonds, so a formally empty shell has one too.", "Energies are from the valence-band top, and states are counted down to −17 eV. A shell may have gaps between its marks, so its centre is a mean and needn't be a level. Weight in a distant band can pull a mark far out, and the centre too.", "The shares of the highest filled and the lowest empty state are means over any states that are degenerate with them. Those within 0.3 eV can differ, since a flatter band nearby can outweigh that state.", "The rest of the states lies in shells that aren't named, such as most elements' outer s, or in no orbital, as between the atoms. Most metals' empty p shells aren't projected on, so their neighbours' counts and shares take in part of that weight.", "The empty d shell of Cs isn't projected on, so the other atoms' shares take in part of that weight.", "These states are calculated without spin–orbit coupling, which would split Br 4p, Cs 5p and Sb 5p.", "The remaining notes are on the crystal's structure and ground state.", "The gap of a halide in r²SCAN+rVV10 is typically 25 to 35% too narrow, by our tests.", "With spin–orbit coupling a gap in r²SCAN+rVV10 is usually too narrow, so it needn't be nearer the real one than the gap without."], "values": {"filled_shells": {"Cs 5p": {"electrons_per_atom": 6.0, "centre_eV": -7.81, "lower_mark_eV": -7.9, "upper_mark_eV": -7.8}, "Sb 5s": {"electrons_per_atom": 1.9, "centre_eV": -7.98, "lower_mark_eV": -12.5, "upper_mark_eV": -0.6}, "Sb 5p": {"electrons_per_atom": 2.2, "centre_eV": null, "lower_mark_eV": null, "upper_mark_eV": -2.8}, "Br 4p": {"electrons_per_atom": 5.5, "centre_eV": -2.4, "lower_mark_eV": -4.3, "upper_mark_eV": -1.4}}, "shares_within_0.3_eV_of_the_valence_band_top_percent": {"Br 4p": 72, "Sb 5s": 24, "Sb 5p": 2, "the rest": 1}, "shares_within_0.3_eV_of_the_conduction_band_bottom_percent": {"Sb 5p": 64, "Br 4p": 25, "Sb 5s": 1, "the rest": 10}, "shares_of_the_highest_filled_state_percent": {"Br 4p": 73, "Sb 5s": 26, "the rest": 1}, "shares_of_the_lowest_empty_state_percent": {"Sb 5p": 62, "Br 4p": 23, "Sb 5s": 2, "the rest": 12}}, "structure": {"cell": {"a": 7.829, "c": 9.668}, "sites": [["Cs", "1a", 0, 0, 0], ["Cs", "2d", "1/3", "2/3", 0.3305], ["Sb", "2d", "1/3", "2/3", 0.8087], ["Br", "3e", 0.5, 0, 0], ["Br", "6i", 0.1676, 0.8324, 0.6602]], "relaxed_in": "r²SCAN+rVV10", "starting_structure": "a measured one from the Crystallography Open Database"}, "ground_state": {"method": "r²SCAN+rVV10", "program": "our DFT code", "energy_above_hull_meV_per_atom": 0, "magnetic_order": "none"}, "notes_on_the_results": {"notes": ["Part of Sb 5p lies far down, among the s bands, which pull its lower mark down to −13.8 eV, and can pull its centre too, which comes out at −5.08 eV, so neither is given as a value.", "The highest energy at which Cs 5p holds most of the states is −7.72 eV, and the next band begins 2.75 eV above that."]}, "run_times": {"this_property": ["Our DFT code, r²SCAN+rVV10 single point with density of states (14 atoms, 48 k-points, 384-point k-mesh for the density of states): 17 s on 16 vCPUs (AMD EPYC)."]}}